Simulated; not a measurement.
{"material": "monolayer ZrS₂ on VTe₂", "family": "contacts to monolayer semiconductors", "design": {"channel": "ZrS2", "contact": "VTe2", "face": null}, "system": "monolayer ZrS₂ on VTe₂", "channel": "ZrS₂", "contact": "VTe₂", "contact_structure": "1T", "contact_face": "(0001)", "method": "One unstrained sheet on a slab of the contact, relaxed in r²SCAN+rVV10 by our DFT code, with 0.1 eV of Gaussian smearing, from a structure that the learned potential PET-MAD had chosen and relaxed. The free sheet's HSE06 band edges, with spin–orbit shifts from r²SCAN in VASP, are placed by the electrostatic potential at the sheet's innermost atoms. The values are the cells' weighted mean.", "check_against_measurements": {"summary": "Against published spectra of 18 monolayers on clean conductors (such as those of Bruix et al.), hole barriers were 0.20 eV off (root mean square, and 0.64 at worst), and the change from one channel to another 0.13 eV off, while three monolayer transistors' electron barriers (Xing et al. and Liu et al.) were 0.16 to 0.63 eV under the calculated ones. The change from one contact to another is much less sure: in those spectra it was 0.23 eV off, no better than predicting no change (0.20), and in devices, mostly of thicker flakes that were calculated as one sheet, it was 0.34 eV off against 0.42, a gain that rests on one laboratory's series, with only 5 of 14 large calculated changes measured at half their size or more. One more measured contact gave no result, as its relaxation didn't settle. A later comparison, with one spectrum each of MoSSe, WSSe, PtTe₂, phosphorene, arsenene and PbI₂ (such as that of Sakano et al.), was worse: their hole barriers were 0.38 eV off (0.73 for phosphorene), and a change of channel 0.41 eV, against 0.73 for predicting none. Beyond those, only the dichalcogenides of Mo and W, PtSe₂, InSe and GaSe were compared. The other properties, the metallic compounds and most of the other contacts weren't.", "properties": {"electron barrier": {"bar": "missed, with an error of 0.23 eV in a change of contact in spectra, against 0.20 for predicting no change, though it met the bar in devices and, over all the spectra, for a change of channel", "least_change_taken_as_resolved": "0.45 eV"}, "hole barrier": {"bar": "missed, with an error of 0.23 eV in a change of contact in spectra, against 0.20 for predicting no change, though it met the bar in devices and, over all the spectra, for a change of channel", "least_change_taken_as_resolved": "0.45 eV"}}, "failed": {"a barrier's change between two contacts, against spectra": "an error in a change of 0.23 eV, against a bar of 0.40 and 0.20 for predicting no change, though it beat that against devices"}}, "limits": "This is an ideal, clean and static contact to an undoped sheet, unlike a metal that is evaporated straight onto one. The free sheet's edges are moved rigidly, which leaves out the contact's screening of the gap and the mixing of their states. Barriers read from transistors can be far lower. Only pure Fe, Co and Ni have spin, and no charge density wave is looked for, though a contact's free top layer can relax into one. The sheet can shift one thin slab's work function by up to about 0.3 eV.", "definitions": "The electron barrier is the sheet's conduction edge less the Fermi level, and the hole barrier the Fermi level less its valence edge. The spacing is between the two facing planes of atoms. The work of separation parts the two without letting either relax.", "free_sheet": {"structure": "1T", "lattice_A": [3.678, 3.678], "ionisation_energy_eV": 7.059, "electron_affinity_eV": 5.073}, "values": {"electron_barrier_eV": 0.281, "hole_barrier_eV": 1.705, "work_function_of_slab_underside_eV": 4.828, "vacuum_level_change_on_adding_sheet_eV": 0.505, "rigid_work_of_separation_J_per_m2": 0.289, "spacing_between_outer_planes_A": 3.37}, "cells": [{"contact_thickness": "2 layers", "contact_strains": [0.025, 0.025], "area_A2": 11.72, "weight": 0.38, "values": {"electron_barrier_eV": 0.272, "hole_barrier_eV": 1.714, "work_function_of_slab_underside_eV": 4.917, "vacuum_level_change_on_adding_sheet_eV": 0.408, "rigid_work_of_separation_J_per_m2": 0.321, "spacing_between_outer_planes_A": 3.184}, "largest_force_eV_per_A": 0.006, "structure_from_learned_potential": {"cell_A": [[3.678, 0.0, 0.0], [-1.839, 3.185, 0.0], [0.0, 0.0, 30.06]], "symbols": ["Zr", "S", "S", "Te", "V", "Te", "Te", "V", "Te"], "positions_A": [[1.85, 1.051, 21.637], [1.851, 3.178, 23.06], [3.691, 2.115, 20.178], [0.009, -0.004, 17.062], [1.849, 1.053, 15.399], [0.012, 2.12, 13.727], [0.0, 0.0, 10.345], [1.839, 1.062, 8.68], [0.0, 2.124, 7.0]]}, "structure_after_dft": {"cell_A": [[3.678, 0.0, 0.0], [-1.839, 3.185, 0.0], [0.0, 0.0, 30.06]], "symbols": ["Zr", "S", "S", "Te", "V", "Te", "Te", "V", "Te"], "positions_A": [[1.852, 1.056, 21.637], [1.852, 3.179, 23.076], [3.69, 2.118, 20.185], [0.008, -0.004, 17.001], [1.847, 1.058, 15.321], [0.007, 2.12, 13.664], [0.0, 0.0, 10.402], [1.839, 1.062, 8.749], [0.0, 2.124, 7.064]]}}, {"contact_thickness": "2 layers", "contact_strains": [-0.0153, -0.0153], "area_A2": 140.59, "weight": 0.62, "values": {"electron_barrier_eV": 0.287, "hole_barrier_eV": 1.7, "work_function_of_slab_underside_eV": 4.773, "vacuum_level_change_on_adding_sheet_eV": 0.565, "rigid_work_of_separation_J_per_m2": 0.269, "spacing_between_outer_planes_A": 3.484}, "largest_force_eV_per_A": 0.028, "structure_from_learned_potential": {"cell_A": [[-0.0, 12.741, 0.0], [-11.034, -6.371, 0.0], [0.0, 0.0, 30.953]], "symbols": ["Zr", "S", "S", "Zr", "S", "S", "Zr", "S", "S", "Zr", "S", "S", "Zr", "S", "S", "Zr", "S", "S", "Zr", "S", "S", "Zr", "S", "S", "Zr", "S", "S", "Zr", "S", "S", "Zr", "S", "S", "Zr", "S", "S", "Te", "Te", "Te", "Te", "Te", "Te", "Te", "Te", "Te", "Te", "Te", "Te", "Te", "V", "V", "V", "V", "V", "V", "V", "V", "V", "V", "V", "V", "V", "Te", "Te", "Te", "Te", "Te", "Te", "Te", "Te", "Te", "Te", "Te", "Te", "Te", "Te", "Te", "Te", "Te", "Te", "Te", "Te", "Te", "Te", "Te", "Te", "Te", "Te", "V", "V", "V", "V", "V", "V", "V", "V", "V", "V", "V", "V", "V", "Te", "Te", "Te", "Te", "Te", "Te", "Te", "Te", "Te", "Te", "Te", "Te", "Te"], "positions_A": [[-15.182, 4.384, 22.51], [-15.17, 6.515, 23.926], [-13.353, 5.448, 21.022], [-11.506, 4.378, 22.468], [-11.511, 6.495, 23.906], [-9.656, 5.444, 21.02], [-13.343, 7.565, 22.477], [-13.351, 9.681, 23.921], [-11.49, 8.626, 21.04], [-15.184, 10.749, 22.494], [-15.173, 12.874, 23.924], [-13.34, 11.803, 21.039], [-9.662, 7.558, 22.503], [-9.679, 9.674, 23.948], [-7.812, 8.64, 21.076], [-11.508, 10.745, 22.509], [-11.518, 12.878, 23.929], [-9.659, 11.797, 21.084], [-13.347, 13.934, 22.485], [-13.33, 16.063, 23.912], [-11.506, 14.985, 21.027], [-5.984, 7.562, 22.509], [-5.969, 9.685, 23.95], [-4.152, 8.639, 21.046], [-7.827, 10.748, 22.556], [-7.832, 12.892, 23.953], [-6.003, 11.818, 21.083], [-9.674, 13.933, 22.514], [-9.675, 16.075, 23.912], [-7.837, 14.986, 21.051], [-5.99, 13.938, 22.514], [-5.992, 16.074, 23.925], [-4.162, 15.002, 21.038], [-7.828, 17.118, 22.483], [-7.826, 19.236, 23.924], [-5.981, 18.191, 21.037], [-0.004, 0.002, 17.567], [-0.849, 3.442, 17.55], [-3.392, 0.969, 17.558], [-5.94, -1.489, 17.529], [-8.497, -3.918, 17.533], [-1.692, 6.859, 17.557], [-4.24, 4.405, 17.558], [-6.771, 1.949, 17.545], [-9.324, -0.487, 17.528], [-2.546, 10.273, 17.563], [-5.102, 7.826, 17.549], [-7.637, 5.387, 17.56], [-10.17, 2.938, 17.562], [-1.413, 1.464, 15.834], [-2.266, 4.898, 15.824], [-4.794, 2.442, 15.823], [-7.343, -0.006, 15.809], [-9.909, -2.453, 15.812], [-3.111, 8.315, 15.83], [-5.656, 5.862, 15.825], [-8.194, 3.423, 15.83], [-10.751, 0.983, 15.825], [-3.945, -0.997, 15.828], [-6.506, -3.454, 15.811], [-9.058, 6.843, 15.83], [-0.561, 10.772, 15.843], [-1.968, -0.5, 14.108], [-2.82, 2.933, 14.1], [-5.358, 0.481, 14.097], [-7.918, -1.969, 14.092], [-10.469, -4.422, 14.102], [-3.675, 6.364, 14.099], [-6.217, 3.91, 14.1], [-8.765, 1.47, 14.099], [-0.283, 5.392, 14.096], [-4.516, 9.789, 14.1], [-7.074, 7.333, 14.098], [-9.618, 4.89, 14.108], [-1.128, 8.82, 14.106], [0.0, 0.0, 10.455], [-0.849, 3.43, 10.455], [-3.395, 0.98, 10.455], [-5.942, -1.47, 10.455], [-8.488, -3.92, 10.455], [-1.698, 6.861, 10.455], [-4.244, 4.41, 10.455], [-6.79, 1.96, 10.455], [-9.337, -0.49, 10.455], [-2.546, 10.291, 10.455], [-5.093, 7.841, 10.455], [-7.639, 5.391, 10.455], [-10.186, 2.94, 10.455], [-1.415, 1.47, 8.729], [-2.264, 4.9, 8.729], [-4.81, 2.45, 8.729], [-7.356, 0.0, 8.729], [-9.903, -2.45, 8.729], [-3.112, 8.331, 8.729], [-5.659, 5.881, 8.729], [-8.205, 3.43, 8.729], [-10.751, 0.98, 8.729], [-3.961, -0.98, 8.729], [-6.507, -3.43, 8.729], [-9.054, 6.861, 8.729], [-0.566, 10.781, 8.729], [-1.98, -0.49, 7.0], [-2.829, 2.94, 7.0], [-5.376, 0.49, 7.0], [-7.922, -1.96, 7.0], [-10.468, -4.41, 7.0], [-3.678, 6.371, 7.0], [-6.224, 3.92, 7.0], [-8.771, 1.47, 7.0], [-0.283, 5.391, 7.0], [-4.527, 9.801, 7.0], [-7.073, 7.351, 7.0], [-9.62, 4.9, 7.0], [-1.132, 8.821, 7.0]]}, "structure_after_dft": {"cell_A": [[-0.0, 12.741, 0.0], [-11.034, -6.371, 0.0], [0.0, 0.0, 30.953]], "symbols": ["Zr", "S", "S", "Zr", "S", "S", "Zr", "S", "S", "Zr", "S", "S", "Zr", "S", "S", "Zr", "S", "S", "Zr", "S", "S", "Zr", "S", "S", "Zr", "S", "S", "Zr", "S", "S", "Zr", "S", "S", "Zr", "S", "S", "Te", "Te", "Te", "Te", "Te", "Te", "Te", "Te", "Te", "Te", "Te", "Te", "Te", "V", "V", "V", "V", "V", "V", "V", "V", "V", "V", "V", "V", "V", "Te", "Te", "Te", "Te", "Te", "Te", "Te", "Te", "Te", "Te", "Te", "Te", "Te", "Te", "Te", "Te", "Te", "Te", "Te", "Te", "Te", "Te", "Te", "Te", "Te", "Te", "V", "V", "V", "V", "V", "V", "V", "V", "V", "V", "V", "V", "V", "Te", "Te", "Te", "Te", "Te", "Te", "Te", "Te", "Te", "Te", "Te", "Te", "Te"], "positions_A": [[-15.178, 4.385, 22.42], [-15.168, 6.512, 23.855], [-13.346, 5.449, 20.949], [-11.502, 4.382, 22.389], [-11.503, 6.498, 23.839], [-9.657, 5.444, 20.946], [-13.337, 7.568, 22.4], [-13.347, 9.686, 23.844], [-11.491, 8.623, 20.96], [-15.179, 10.752, 22.398], [-15.173, 12.872, 23.844], [-13.334, 11.805, 20.954], [-9.66, 7.562, 22.414], [-9.672, 9.677, 23.866], [-7.812, 8.639, 20.987], [-11.502, 10.751, 22.42], [-11.514, 12.876, 23.852], [-9.656, 11.802, 20.993], [-13.344, 13.939, 22.4], [-13.331, 16.062, 23.841], [-11.502, 14.991, 20.951], [-5.983, 7.565, 22.418], [-5.969, 9.686, 23.868], [-4.144, 8.641, 20.962], [-7.823, 10.751, 22.455], [-7.829, 12.887, 23.874], [-5.995, 11.821, 20.996], [-9.668, 13.938, 22.424], [-9.669, 16.07, 23.842], [-7.833, 14.991, 20.97], [-5.984, 13.939, 22.434], [-5.985, 16.074, 23.849], [-4.158, 14.997, 20.959], [-7.824, 17.119, 22.4], [-7.821, 19.238, 23.848], [-5.982, 18.192, 20.953], [0.001, -0.008, 17.535], [-0.85, 3.45, 17.465], [-3.358, 0.976, 17.501], [-5.928, -1.477, 17.436], [-8.506, -3.934, 17.448], [-1.715, 6.896, 17.494], [-4.241, 4.41, 17.47], [-6.77, 1.956, 17.453], [-9.344, -0.468, 17.433], [-2.544, 10.299, 17.526], [-5.112, 7.828, 17.46], [-7.659, 5.362, 17.503], [-10.195, 2.949, 17.526], [-1.343, 1.426, 15.751], [-2.255, 4.963, 15.742], [-4.739, 2.412, 15.741], [-7.346, 0.005, 15.735], [-9.908, -2.454, 15.736], [-3.117, 8.413, 15.748], [-5.723, 5.843, 15.742], [-8.277, 3.403, 15.748], [-10.804, 1.07, 15.746], [-3.87, -0.97, 15.746], [-6.524, -3.446, 15.736], [-9.1, 6.776, 15.749], [-0.571, 10.793, 15.759], [-1.951, -0.487, 14.006], [-2.79, 2.95, 14.053], [-5.344, 0.48, 14.034], [-7.925, -1.96, 14.023], [-10.457, -4.422, 14.021], [-3.705, 6.394, 14.061], [-6.23, 3.884, 14.057], [-8.786, 1.47, 14.024], [-0.286, 5.426, 14.039], [-4.532, 9.817, 14.026], [-7.102, 7.325, 14.035], [-9.637, 4.877, 14.006], [-1.152, 8.853, 14.009], [0.0, 0.0, 10.603], [-0.849, 3.43, 10.603], [-3.395, 0.98, 10.603], [-5.942, -1.47, 10.603], [-8.488, -3.92, 10.603], [-1.698, 6.861, 10.603], [-4.244, 4.41, 10.603], [-6.79, 1.96, 10.603], [-9.337, -0.49, 10.603], [-2.546, 10.291, 10.603], [-5.093, 7.841, 10.603], [-7.639, 5.391, 10.603], [-10.186, 2.94, 10.603], [-1.415, 1.47, 8.89], [-2.264, 4.9, 8.89], [-4.81, 2.45, 8.89], [-7.356, 0.0, 8.89], [-9.903, -2.45, 8.89], [-3.112, 8.331, 8.89], [-5.659, 5.881, 8.89], [-8.205, 3.43, 8.89], [-10.751, 0.98, 8.89], [-3.961, -0.98, 8.89], [-6.507, -3.43, 8.89], [-9.054, 6.861, 8.89], [-0.566, 10.781, 8.89], [-1.98, -0.49, 7.154], [-2.829, 2.94, 7.154], [-5.376, 0.49, 7.154], [-7.922, -1.96, 7.154], [-10.468, -4.41, 7.154], [-3.678, 6.371, 7.154], [-6.224, 3.92, 7.154], [-8.771, 1.47, 7.154], [-0.283, 5.391, 7.154], [-4.527, 9.801, 7.154], [-7.073, 7.351, 7.154], [-9.62, 4.9, 7.154], [-1.132, 8.821, 7.154]]}}], "notes_on_the_results": {"notes": ["in the second cell, the contact's top layer has distorted, by up to 0.10 Å, as in a charge density wave that fits this cell or by the sheet's pull, while the slab's bottom was held flat, so the barriers and the step in the vacuum level include any change that this makes in the contact", "in the slab's own method the sheet's conduction edge lies at +0.09 eV from the Fermi level, so with 0.1 eV of smearing electrons enter that band and hold the Fermi level there; the electron barrier uses HSE06's edge with its spin–orbit shift, which lies at +0.19 eV from that one"]}, "run_times": ["starting structure from the learned potential PET-MAD, 2 runs (9 to 114 atoms): 23 to 59 s each on 16 vCPUs (AMD EPYC).", "r²SCAN+rVV10 relaxation in our DFT code (9 atoms): 46 s on 16 vCPUs (AMD EPYC).", "r²SCAN+rVV10 single point in our DFT code (9 atoms): 24 s on 16 vCPUs (AMD EPYC).", "r²SCAN+rVV10 single points on the whole and its two parts in our DFT code (9 atoms): 37 s on 16 vCPUs (AMD EPYC).", "r²SCAN+rVV10 relaxation in our DFT code (114 atoms): 1,394 s on 60 vCPUs (AMD EPYC).", "r²SCAN+rVV10 single point in our DFT code (114 atoms): 183 s on 60 vCPUs (AMD EPYC).", "r²SCAN+rVV10 single points on the whole and its two parts in our DFT code (114 atoms): 149 s on 60 vCPUs (AMD EPYC)."]}